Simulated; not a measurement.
{"formula": "Y6GeSb3Se2", "space_group": "C2/m", "property": "electric field gradients and quadrupole couplings", "method": {"name": "r²SCAN+rVV10", "program": "our DFT code", "known_error": "In our tests on 74 crystals, 83 quadrupole couplings of various elements lay typically 10% from the measured ones, and within 25% four times in five, though small ones can be far off."}, "notes": ["The gradients are for atoms at rest. Vzz is the tensor's principal value of largest size. A coupling is the size of eQVzz/h, for the isotope's tabulated quadrupole moment Q (Stone, IAEA, INDC(NDS)-0833, 2021). A site's number counts its element's sites in the structure's order.", "Spin–orbit coupling is left out, which can move the gradients at and beside Sb. In our tests it moved some heavy elements' by next to nothing, and Bi's in Bi₂Se₃ by over half."], "caution": "Some of these results are doubtful; see the notes after them.", "values": {"sites": {"Y1": {"Vzz_1e21_V_per_m2": -4.13, "asymmetry": 0.06}, "Y2": {"Vzz_1e21_V_per_m2": -4.21, "asymmetry": 0.15}, "Ge": {"Vzz_1e21_V_per_m2": -0.89, "asymmetry": 0.3, "isotope": "73Ge", "quadrupole_coupling_size_MHz": 4.2, "highest_NQR_line_MHz": 0.694}, "Sb1": {"Vzz_1e21_V_per_m2": 4.93, "asymmetry": 0.19, "Vzz_axis": "towards a neighbouring Y", "isotope": "121Sb", "quadrupole_coupling_size_MHz": 64.8, "highest_NQR_line_MHz": 19.3}, "Sb2": {"Vzz_1e21_V_per_m2": 2.69, "asymmetry": 0.98, "isotope": "121Sb", "quadrupole_coupling_size_MHz": 35.3, "highest_NQR_line_MHz": 9.37}, "Se": {"Vzz_1e21_V_per_m2": -2.07, "asymmetry": 0.0}}}, "structure": {"cell": {"a": 7.335, "b": 12.709, "c": 7.347, "beta": 109.37}, "sites": [["Y", "4i", 0.2444, 0, 0.7604], ["Y", "8j", 0.2415, 0.1622, 0.2373], ["Ge", "2a", 0, 0, 0], ["Sb", "2d", 0, 0.5, 0.5], ["Sb", "4h", 0, 0.1702, 0.5], ["Se", "4g", 0, 0.3343, 0]], "relaxed_in": "r²SCAN+rVV10", "starting_structure": "a calculated one from the Alexandria database"}, "ground_state": {"method": "r²SCAN+rVV10", "program": "our DFT code", "energy_above_hull_meV_per_atom": 15, "magnetic_order": "none"}, "repeats": [{"of": "a calculation of field gradients", "report": ["Electric field gradients at Sb, by VASP in r²SCAN+rVV10, for the crystal at rest. Vzz is the tensor's principal value of largest size, in 10²¹ V/m², and η its asymmetry. C_Q is the size of eQVzz/h, for ¹²¹Sb, which has spin 5/2 and Q = −543 mb. Every atom is held where it was in our DFT code's calculation of the field gradients.", "Sb1: Vzz = +4.96 towards a neighbouring Y and η = 0.19, so ¹²¹Sb has C_Q = 65.1 MHz and its highest NQR line at 19.4 MHz.", "Sb2: Vzz = ±2.72 and η = 0.98, so ¹²¹Sb has C_Q = 35.7 MHz and its highest NQR line at 9.47 MHz.", "Of these sites Sb1 counts, since its gradient is the largest.", "Vzz at other sites: Y1 −3.87, Y2 −3.96, Ge −0.94, Se −2.08.", "Spin–orbit coupling is left out, which can move the gradients at and beside Sb.", "In our tests in r²SCAN, gradients of over 10²¹ V/m² differed between the two codes by 2.5% in the median, and by 14% or more at one site in ten.", "The number of sites follows from the structure, which the repeat holds, so it isn't checked."]}], "notes_on_the_results": {"notes": ["By Löwdin's projections, Sb1's p orbital along the axis of Vzz holds 1.32 electrons, and the two across it 1.34 each on average; Sb2's p orbital along the axis of Vzz holds 1.33 electrons, and the two across it 1.33 each on average. These counts move charge from anions to cations, so they compare only between sites with like neighbours, and to about 0.03 electron. In our tests an imbalance of under 0.2 electron followed the gradient poorly.", "At Y1, Y2, Ge and Se, a coarser mesh of k-points may change the gradient by up to a quarter, or by 0.04 × 10²¹ V/m² where it is small.", "Where the asymmetry is near 1, Vzz's sign and axis say little."]}, "run_times": {"this_property": ["Our DFT code, r²SCAN+rVV10 single point with electric field gradients, 2 runs (12 atoms): 21 s (288 k-points) and 32 s (576 k-points) on 16 vCPUs (AMD EPYC).", "Our DFT code, r²SCAN+rVV10 single point (12 atoms, 288 k-points): 34 s on 16 vCPUs (AMD EPYC).", "Together these used 23 vCPU-minutes."]}}